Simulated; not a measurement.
{"formula": "LaCo3B", "space_group": "Imma", "property": "electric field gradients and quadrupole couplings", "method": {"name": "r²SCAN", "program": "dft", "known_error": "In our tests on 74 crystals, none a known magnet or with a U, 83 quadrupole couplings lay typically 10% from the measured ones, but small ones can be far off, and in four salts with nearly degenerate d orbitals Fe's Mössbauer splittings were mostly 1.6 to 3 times too large."}, "notes": ["The gradients are for atoms at rest. Vzz is the tensor's principal value of largest size. A coupling is the size of eQVzz/h, for the isotope's tabulated quadrupole moment Q (Stone, IAEA, INDC(NDS)-0833, 2021). A site's number counts its element's sites in the structure's order.", "The gradients are those of the magnetic state, whose order, uneven filling of the orbitals or slight distortion can give a site a gradient or an asymmetry that the structure's symmetry forbids. Where it makes a site's atoms differ, the largest is given. An NQR line leaves out the hyperfine field of that order, which would split it.", "The remaining notes are on the crystal's structure and ground state.", "r²SCAN puts the magnetic metals Cr, Fe and Co too low in energy beside many of their compounds, so one that has been made can seem unstable, most of all where that element is among its competing phases.", "r²SCAN can give a metal moments that are too large, or that the real one lacks, and can choose the wrong order."], "caution": "Some of these results are doubtful; see the notes after them.", "values": {"sites": {"La": {"Vzz_1e21_V_per_m2": -6.99, "asymmetry": 0.51, "isotope": "139La", "quadrupole_coupling_size_MHz": 34.8, "highest_NQR_line_MHz": 7.26}, "Co1": {"Vzz_1e21_V_per_m2": -8.96, "asymmetry": 0.08, "isotope": "59Co", "quadrupole_coupling_size_MHz": 91.0, "highest_NQR_line_MHz": 19.5}, "Co2": {"Vzz_1e21_V_per_m2": -6.94, "asymmetry": 0.26, "isotope": "59Co", "quadrupole_coupling_size_MHz": 70.5, "highest_NQR_line_MHz": 15.0}, "B": {"Vzz_1e21_V_per_m2": -0.87, "asymmetry": 0.12, "Vzz_axis": "along b", "isotope": "11B", "quadrupole_coupling_size_MHz": 0.853, "highest_NQR_line_MHz": 0.428}}}, "structure": {"cell": {"a": 5.057, "b": 7.7, "c": 7.552}, "sites": [["La", "4e", 0, 0.25, 0.4134], ["Co", "4a", 0, 0, 0], ["Co", "8g", 0.25, 0.6005, 0.25], ["B", "4e", 0, 0.25, 0.9043]], "relaxed_in": "r²SCAN", "starting_structure": "a guess, made by putting other elements into another crystal's structure, and relaxing or resizing it with learned potentials"}, "ground_state": {"method": "r²SCAN", "program": "dft", "energy_above_hull_meV_per_atom": 116, "magnetic_order": "ferromagnetic", "kind_of_order_is_decided_in_this_method": false}, "notes_on_the_results": {"notes": ["By Löwdin's projections, B's p orbital along the axis of Vzz holds 1.06 electrons, and the two across it 0.92 each on average. These counts move charge from anions to cations, so they compare only between sites with like neighbours, and to about 0.03 electron. In our tests an imbalance of under 0.2 electron followed the gradient poorly.", "At La, Co1 and Co2, a coarser mesh of k-points may change the gradient by up to a quarter, or by 0.04 × 10²¹ V/m² where it is small.", "The remaining notes are on the crystal's structure and ground state.", "Learned potentials relaxed some other structures of this formula and put them higher, and DFT didn't calculate them, so one may still be lower.", "The magnetic order is undecided, since the lowest states are too close to rank with confidence."]}, "run_times": {"this_property": ["r²SCAN single point with electric field gradients, 2 runs (10 atoms, spin-polarised): 84 s (1,296 k-points) and 1.8 min (2,916 k-points) on 16 vCPUs.", "r²SCAN single point (10 atoms, 640 k-points, spin-polarised): 56 s on 16 vCPUs (Intel Xeon).", "Together these used 67 vCPU-minutes."]}}